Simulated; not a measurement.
{"formula": "SnGe2Se3", "space_group": "P2_1/m", "property": "electric field gradients and quadrupole couplings", "method": {"name": "r²SCAN+rVV10", "program": "dft", "known_error": "In our tests on 74 crystals, 83 quadrupole couplings of various elements lay typically 10% from the measured ones, and within 25% four times in five, though small ones can be far off."}, "notes": ["The gradients are for atoms at rest. Vzz is the tensor's principal value of largest size. A coupling is the size of eQVzz/h, for the isotope's tabulated quadrupole moment Q (Stone, IAEA, INDC(NDS)-0833, 2021). A site's number counts its element's sites in the structure's order.", "Spin–orbit coupling is left out, which can move the gradients at and beside Sn. In our tests it moved some heavy elements' by next to nothing, and Bi's in Bi₂Se₃ by over half."], "caution": "Some of these results are doubtful; see the notes after them.", "values": {"sites": {"Sn": {"Vzz_1e21_V_per_m2": -11.2, "asymmetry": 0.62}, "Ge1": {"Vzz_1e21_V_per_m2": -6.04, "asymmetry": 0.16, "Vzz_axis": "at 45° to its shortest bond (to Se)", "isotope": "73Ge", "quadrupole_coupling_size_MHz": 28.6, "highest_NQR_line_MHz": 4.76}, "Ge2": {"Vzz_1e21_V_per_m2": -7.36, "asymmetry": 0.21, "Vzz_axis": "at 38° to its shortest bond (to Se)", "isotope": "73Ge", "quadrupole_coupling_size_MHz": 34.9, "highest_NQR_line_MHz": 5.8}, "Se1": {"Vzz_1e21_V_per_m2": -7.9, "asymmetry": 0.48}, "Se2": {"Vzz_1e21_V_per_m2": 4.62, "asymmetry": 0.94}, "Se3": {"Vzz_1e21_V_per_m2": 7.28, "asymmetry": 0.43}}}, "structure": {"cell": {"a": 5.994, "b": 3.923, "c": 12.613, "beta": 81.78}, "sites": [["Sn", "2e", 0.0929, 0.25, 0.2585], ["Ge", "2e", 0.3339, 0.25, 0.9156], ["Ge", "2e", 0.3001, 0.25, 0.5908], ["Se", "2e", 0.5659, 0.25, 0.2195], ["Se", "2e", 0.7288, 0.25, 0.5422], ["Se", "2e", 0.9146, 0.25, 0.8932]], "relaxed_in": "r²SCAN+rVV10", "starting_structure": "a calculated one from the Alexandria database"}, "ground_state": {"method": "r²SCAN+rVV10", "program": "dft", "energy_above_hull_meV_per_atom": 42, "magnetic_order": "none"}, "notes_on_the_results": {"notes": ["By Löwdin's projections, Ge1's p orbital along the axis of Vzz holds 0.75 electrons, and the two across it 0.61 each on average; Ge2's p orbital along the axis of Vzz holds 0.77 electrons, and the two across it 0.63 each on average. These counts move charge from anions to cations, so they compare only between sites with like neighbours, and to about 0.03 electron. In our tests an imbalance of under 0.2 electron followed the gradient poorly.", "Where the asymmetry is near 1, Vzz's sign and axis say little.", "The remaining notes are on the crystal's structure and ground state.", "The crystal's relaxation moved far from the starting structure.", "At its size, the gap in r²SCAN+rVV10 is typically 20 to 40% too narrow, by our tests, and can be under half the real one."]}, "run_times": {"this_property": ["r²SCAN+rVV10 single point with electric field gradients (12 atoms, 140 k-points): 8 s on 16 vCPUs (AMD EPYC).", "r²SCAN+rVV10 single point (12 atoms, 140 k-points): 13 s on 16 vCPUs (AMD EPYC).", "Together these used 5.6 vCPU-minutes."]}}